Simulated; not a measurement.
{"formula": "Pd15InSn4", "space_group": "P4/mmm", "property": "relaxed structure and formation energy", "method": {"name": "r²SCAN", "program": "dft", "known_error": "On alloys and other crystals with few anions or none in our tests, it missed measured formation enthalpies by 0.05 eV per atom and volumes by 1.5% on average. Its competing phases and elements may have used any of our builds. Put on one zero, their energies agreed within 0.13 meV per atom in nine of ten, but about one magnetic run in fifty ended in another state."}, "notes": ["A learned potential took the relaxation's first steps, and DFT finished it. No distortion of lower symmetry was looked for, except any that an order of spins or orbitals brings, so the crystal may be unstable against one.", "The values with spin–orbit coupling rest on a further run, with no atom moved. All the others leave it out.", "The hull is built from a list of measured and predicted phases of these elements, in the same method. Most of those were relaxed by a learned potential and then loosely by DFT, which in a few left the potential's cell as it was.", "In our tests the cohesive energies of 22 transition metals missed by 0.4 eV per atom on average, and a compound carries its elements' errors in proportion.", "The states at the Fermi level are averaged over about 0.1 eV.", "A label such as Pd1 counts that element's sites, in the structure's order.", "The formation energy is relative to fcc Pd (ferromagnetic in r²SCAN, unlike the real metal; the moments lower that metal by about 10 meV per Pd atom), tetragonal In and grey Sn.", "Our list of phases has no other structure of this formula, so none was compared.", "r²SCAN puts grey tin, the reference for Sn, about 0.1 eV per atom too far below white tin, the metal (against the real difference in Mehl et al., arXiv:2010.07168). So a metal's formation energy can be about 0.1 eV too high for each Sn atom, as our fit to measured intermetallics also finds, with a wide scatter. That changes its energy above the hull only where elemental Sn is a competing phase."], "structure": {"cell": {"a": 4.002, "c": 20}, "sites": [["Pd", "1a", 0, 0, 0], ["Pd", "2e", 0, 0.5, 0.5], ["Pd", "2g", 0, 0, 0.201], ["Pd", "2g", 0, 0, 0.4002], ["Pd", "4i", 0, 0.5, 0.1007], ["Pd", "4i", 0, 0.5, 0.3002], ["In", "1c", 0.5, 0.5, 0], ["Sn", "2h", 0.5, 0.5, 0.1988], ["Sn", "2h", 0.5, 0.5, 0.3997]], "relaxed_in": "r²SCAN", "before_relaxation": {"source": "a calculated one from the Alexandria database", "space_group": "P4/mmm", "cell": {"a": 4.041, "c": 20.179}, "sites": [["Pd", "1a", 0, 0, 0], ["Pd", "2e", 0, 0.5, 0.5], ["Pd", "2g", 0, 0, 0.201], ["Pd", "2g", 0, 0, 0.4003], ["Pd", "4i", 0, 0.5, 0.1008], ["Pd", "4i", 0, 0.5, 0.3001], ["In", "1c", 0.5, 0.5, 0], ["Sn", "2h", 0.5, 0.5, 0.1987], ["Sn", "2h", 0.5, 0.5, 0.3997]]}}, "values": {"formation_energy_eV_per_atom": -0.493, "energy_above_hull_meV_per_atom": 8, "cohesive_energy_eV_per_atom": 4.34, "band_gap_eV": 0.0, "states_at_fermi_level_per_eV_per_atom": 0.46, "unenhanced_sommerfeld_coefficient_mJ_per_K2_per_mol_of_atoms": 1.09, "density_g_per_cm3": 11.33, "volume_Å3_per_atom": 16.01, "magnetic_order": "none", "formation_energy_with_spin_orbit_eV_per_atom": -0.489, "band_gap_with_spin_orbit_eV": 0.0, "states_at_fermi_level_with_spin_orbit_per_eV_per_atom": 0.47, "dimensions_of_bonding": 3, "is_polar": false, "nearest_neighbours_Å": {"Pd–Sn": 2.8, "Pd–Pd": 2.82, "Pd–In": 2.83}, "neighbours": {"Pd1": "4 In at 2.83 Å and 8 Pd at 2.84 Å [cuboctahedron]", "Pd2, Pd3, Pd4 and Pd6": "8 Pd at 2.82 to 2.83 Å and 4 Sn at 2.82 to 2.85 Å [cuboctahedron]", "Pd5": "2 Sn at 2.80 Å, 8 Pd (6 at 2.83 and 2 at 2.84 Å) and 2 In at 2.84 Å [cuboctahedron]", "In": "12 Pd (4 at 2.83 and 8 at 2.84 Å) [cuboctahedron]", "Sn1 and Sn2": "12 Pd at 2.80 to 2.85 Å [cuboctahedron]"}, "shortest_distances_of_other_pairs_Å": {"In–Sn": 3.98}, "lowest_mixture_of_other_formulas": [{"formula": "Pd3Sn", "space_group": "Pm-3m", "share_of_atoms": 0.8, "formation_energy_eV_per_atom": -0.5, "structure_is_from": "the Materials Project"}, {"formula": "Pd3In", "space_group": "I4/mmm", "share_of_atoms": 0.2, "formation_energy_eV_per_atom": -0.503, "structure_is_from": "the Materials Project"}], "energy_above_that_mixture_meV_per_atom": 8}, "notes_on_the_results": {"notes": ["The relaxed crystal is itself among the listed phases, one from Alexandria.", "No lower state came from starting with parallel spins."]}, "run_times": {"relaxation_and_ground_state": ["The learned potential PET-MAD, first guess at the structure, which DFT may not use (20 atoms): 16 s on 4 vCPUs (Intel Xeon).", "r²SCAN single point, 4 runs (20 atoms): from 20 s (98 k-points, light settings) to 62 s (98 k-points, spin-polarised, light settings) on 4 vCPUs (Intel Xeon), summing to 2.8 min.", "r²SCAN single point (20 atoms, 676 k-points): 48 s on 16 vCPUs (Intel Xeon).", "r²SCAN relaxation (20 atoms, 128 k-points, 4 steps): 20 s on 16 vCPUs (Intel Xeon).", "r²SCAN single point with band energies (20 atoms, 144 k-points, bands at 96 k-points): 13 s on 16 vCPUs (AMD EPYC).", "r²SCAN single point with density of states (20 atoms, 50 k-points, 400-point k-mesh for the density of states): 21 s on 16 vCPUs (Intel Xeon).", "r²SCAN+SOC single point with density of states (20 atoms, 50 k-points, 400-point k-mesh for the density of states): 29 s on 16 vCPUs (AMD EPYC).", "Together these used 47 vCPU-minutes."]}}